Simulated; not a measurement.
{"formula": "Zr3Co3Zn", "space_group": "Cmcm", "property": "optical response and colour of a metal", "method": {"name": "r²SCAN", "program": "dft", "known_error": "In our tests on 21 metals, its reflectance near 633 nm missed the measured one by 4 percentage points in the median, but by 19 to 28 in copper, TiN and AuAl₂, and in an earlier test by 38 in VN."}, "notes": ["The spectrum is that of independent particles, without local fields or spin–orbit coupling. The free electrons' damping isn't calculated, but taken as 0.1 eV. The transitions between bands are smeared by 0.1 eV, and their lifetimes, which would smooth peaks and dips, are left out.", "A reflectance is a flat surface's at normal incidence, and the colour is that of its mirror reflection in daylight. They and ε are means over polarisations. The film is free-standing and has that mean ε, and the sunlight is AM1.5G. The sphere is far smaller than the wavelength, and a value for a range is a mean over photon energy.", "The lowest plasmon is taken as the first energy at which ε₁ rises through zero with an ε₂ under 2, or under 5 if that zero is sharp. The strongest peak of energy loss can lie far higher. Over 8 eV ε₁ often grazes zero, so the plasmon can be many eV wide, and another zero could have counted. Its energy hasn't been tested against measurement.", "The remaining notes are on the crystal's structure and ground state.", "r²SCAN puts the magnetic metals Cr, Fe and Co too low in energy beside many of their compounds, so one that has been made can seem unstable, most of all where that element is among its competing phases."], "values": {"unscreened_plasma_energy_of_free_electrons_eV": 3.26, "least_unscreened_plasma_energy_over_polarisations_eV": 2.28, "polarisation_of_plasmon_and_onset": "along a", "lowest_plasmon_eV": 15.59, "interband_onset_eV": null, "reflectance_percent": {"450 nm": 56, "550 nm": 59, "633 nm": 59, "650 nm": 59}, "permittivity_at_633_nm": {"ε1": -0.5, "ε2": 27}, "interband_ε2": {"0.5 eV": 71, "0.75 eV": 56, "1 eV": 44, "1.25 eV": 36, "1.5 eV": 33, "2 eV": 26, "3 eV": 16, "5 eV": 9.0}, "plasmonic_quality_−ε1/ε2_at_633_nm": 0.02, "colour_CIELAB": {"L*": 81, "a*": -2, "b*": 2, "C*": 3}, "sunlight_absorbed_by_an_opaque_piece_percent": 39, "daylight_through_a_10_nm_film_percent": 16, "width_of_hyperbolic_range_eV": 0.0, "absorption_of_a_small_sphere_in_water_um2_per_um3": {"400 to 700 nm": 13, "700 to 1350 nm": 4.0}, "mean_interband_ε2_from_800_to_2500_nm": 46}, "structure": {"cell": {"a": 4.01, "b": 9.072, "c": 12.137}, "sites": [["Zr", "4c", 0, 0.0159, 0.25], ["Zr", "8f", 0, 0.3016, 0.1043], ["Co", "4c", 0, 0.7452, 0.25], ["Co", "8f", 0, 0.4059, 0.5939], ["Zn", "4a", 0, 0, 0]], "relaxed_in": "r²SCAN", "starting_structure": "a calculated one from the Alexandria database"}, "ground_state": {"method": "r²SCAN", "program": "dft", "energy_above_hull_meV_per_atom": 82, "magnetic_order": "none"}, "notes_on_the_results": {"notes": ["The free electrons' plasma energy is 3.26 eV (4.3 along a, 2.9 along b and 2.3 along c). The plasmon is given for light polarised along a, where the crystal conducts best. That polarisation's ε₁ first rises through zero at 2.04 eV, but with an ε₂ of 19 that is too damped to count as a plasmon. The lowest zero that is sharp, or has little loss, is the plasmon at 15.59 eV.", "For light polarised along a, the ε₂ of the transitions between bands is already over 1 at 0.3 eV, the lowest energy that is looked at, so no onset is given. A clear window, in which it stays under 1 just above the plasmon, is looked for only where the plasmon lies under 5 eV.", "At 633 nm, by axis, ε is −1.4 + 19i along a, 3.2 + 34i along b and −3.3 + 28i along c. Depending on the polarisation, it reflects 55% along a, 60% along b and 61% along c, a contrast of 6 points.", "The absorption of a small sphere of it in water has no strong, clear peak between 0.5 and 5 eV, but rises to 60 μm² per μm³ by 5 eV. The sphere's plasmon needs ε₁ near −3.5 and a small ε₂.", "From 0.3 eV, the lowest energy that is looked at, to 2.19 eV, ε₁ is negative for one polarisation and positive for another. But to count as hyperbolic it has to be larger in size than ε₂ in both, and no such range is 0.05 eV wide. Within that stretch it comes nearest at 0.48 eV, where ε is −58 + 84i along a, 6.9 + 77i along b and 24 + 84i along c."]}, "run_times": {"this_property": ["r²SCAN single point with independent-particle optics (14 atoms, 288 k-points, 144-point k-mesh for the optics, 228 bands, k·p interpolation between the k-points): 3.4 min on 4 vCPUs (AMD EPYC)."]}}